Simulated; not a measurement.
{"formula": "SrCu4In2", "space_group": "I4/mcm", "property": "plasma frequency and Fermi velocity", "method": {"name": "r²SCAN", "program": "The DFT code and BoltzTraP2 26.3.1", "known_error": "In our tests on 28 metals, its plasma frequencies missed the measured ones by 13% in the median and were mostly too high, most of all in the magnets Fe and FeSn, at 1.7 and 2.6 times the measured."}, "notes": ["BoltzTraP2 interpolated the bands from 1269 irreducible k-points. The sums over the Fermi surface are at 300 K, without spin–orbit coupling. The plasma frequency is Drude's, unscreened. All electrons are taken to have one mean free path λ, which isn't calculated. Correlations that make electrons heavier are left out."], "structure": {"cell": {"a": 8.083, "c": 7.945}, "sites": [["Sr", "4a", 0, 0, 0.25], ["Cu", "16l", 0.1249, 0.6249, 0.1579], ["In", "8h", 0.3282, 0.8282, 0]], "relaxed_in": "r²SCAN", "starting_structure": "a calculated one from the Alexandria database"}, "values": {"plasma_frequency_eV": 4.44, "rms_fermi_velocity_1e5_m_per_s": 5.62, "resistivity_times_mean_free_path_1e-16_ohm_m2": 15.0, "lowest_plasma_frequency_eV": 4.2, "highest_plasma_frequency_eV": 4.88, "resistivity_times_mean_free_path_along_best_axis_1e-16_ohm_m2": 11.6, "resistivity_times_mean_free_path_along_worst_axis_1e-16_ohm_m2": 17.5}, "ground_state": {"method": "r²SCAN", "program": "dft", "energy_above_hull_meV_per_atom": 79, "magnetic_order": "none"}, "notes_on_the_results": {"notes": ["The plasma frequency is 4.20 eV in the ab plane and 4.88 along c, with a root mean square of 4.44. On their own k-mesh, these sums have 0.44 states per eV and atom at the Fermi level.", "The resistivity times λ is 17.5 × 10⁻¹⁶ Ω m² in the ab plane and 11.6 along c, with a harmonic mean of 15.0."]}, "run_times": {"this_property": ["r²SCAN single point with band energies (14 atoms, 192 k-points, bands at 36 k-points): 41 s on 4 vCPUs (Intel Xeon).", "r²SCAN single point with band energies, 9 runs (14 atoms, 192 k-points): from 13 s (bands at 84 k-points) to 87 s (bands at 635 k-points) on 16 vCPUs (Intel Xeon), summing to 7.7 min.", "BoltzTraP2, band interpolation and Boltzmann transport, 5 runs (14 atoms): from 3 s (5 bands, 36 irreducible k-points) to 11 s (6 bands, 1,269 irreducible k-points) on 4 vCPUs (AMD EPYC), summing to 30 s.", "Together these used 2.1 vCPU-hours."]}}